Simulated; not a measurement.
{"formula": "Rb4MnF6", "space_group": "R-3c", "property": "effective masses", "method": {"name": "r²SCAN+U without spin–orbit coupling or phonons, as the bare bands' conductivity masses, averaged over each edge's carriers at 300 K", "program": "The DFT code and BoltzTraP2 26.3.1"}, "notes": ["A carrier's mass is the harmonic mean over directions.", "The distance to the next band is the least at one k-point, among the states within 0.1 eV of the edge.", "A density-of-states mass is that of one band with both spins which would hold as many carriers.", "The moments are held in their order, which a real crystal may have lost at 300 K. Another order, even of nearly the same energy, can halve or double a heavy mass.", "Values are capped at 50 mₑ. A heavier mass is only rough, and the interpolation's noise can make it far too light.", "These masses can depend strongly on the U, and with the same U two codes differed by a quarter in one of our tests. Real carriers in such a crystal may hop as small polarons, which are left out.", "Coordinates of k are in the reciprocal axes of the conventional cell.", "The remaining notes are on the crystal's structure and ground state.", "In our tests on five chlorides and bromides, the gap in r²SCAN with a U was up to 1.5 eV too narrow. We have tested no fluoride, whose gap may be several eV too narrow.", "r²SCAN+U can choose the wrong magnetic order, or give one to a crystal that really has none."], "caution": "Some of these results are doubtful; see the notes after them.", "structure": {"cell": {"a": 10.542, "c": 13.329}, "sites": [["Rb", "6a", 0, 0, 0.25], ["Rb", "18e", 0.3645, 0, 0.25], ["Mn", "6b", 0, 0, 0], ["F", "36f", 0.0214, 0.1752, 0.4067]], "relaxed_in": "r²SCAN+U (U = 1.7 eV on Mn)", "starting_structure": "a calculated one from the Alexandria database"}, "values": {"electron_mass_mₑ": 0.52, "electron_masses_by_direction_mₑ": {"in the ab plane": 0.51, "along c": 0.52}, "electron_density_of_states_mass_mₑ": 0.32, "effective_density_of_conduction_states_at_300_K_per_cm3": 4.6e+18, "conduction_bottom_at": "Γ", "distance_to_the_next_conduction_band_of_its_spin_eV": 1.56, "distance_to_the_conduction_bottom_of_the_other_spin_eV": 0.17, "hole_mass_mₑ": "over 50", "hole_masses_by_direction_mₑ": {"in the ab plane": "over 50", "along c": "over 50"}, "hole_density_of_states_mass_mₑ": 23, "effective_density_of_valence_states_at_300_K_per_cm3": 2.7e+21, "valence_top_at": "zone-boundary point k = (0, 0.5, 1)", "distance_to_the_next_valence_band_of_its_spin_eV": 0.0, "distance_to_the_valence_top_of_the_other_spin_eV": 2.79}, "ground_state": {"method": "r²SCAN+U", "program": "dft", "energy_above_hull_meV_per_atom": 16, "magnetic_order": "ferromagnetic", "kind_of_order_is_decided_in_this_method": false}, "notes_on_the_results": {"notes": ["Holes, whose edge lies at the zone-boundary point k = (0, 0.5, 1): 82 mₑ in the ab plane and 68 along c, with a harmonic mean of 77. Their density-of-states mass, that of one band with both spins which would hold as many carriers as all their valleys do, is 22.7 mₑ. At the edge's own wavevector, the next band of its spin lies 0.03 eV lower. Among the states within 0.1 eV of the edge, that vertical distance falls to zero. The other spin's edge lies about 2.79 eV lower.", "The interpolation failed our checks on a uniform k-mesh of 128 points, so these masses are from one of 500, with any finer points near the band edges.", "The remaining notes are on the crystal's structure and ground state.", "The magnetic order is undecided, since the lowest states are too close to rank with confidence.", "The gap depends on the order: in r²SCAN+U and on the same k-points, another state, with opposed spins and no net moment, has a gap that is 0.10 eV wider."], "on_the_method": {"known_error": "We have no test on magnets or on bands as narrow as its holes', whose masses depend strongly on the functional and the U, and whose real carriers often hop as small polarons."}}, "run_times": {"this_property": ["r²SCAN+U single point with band energies, 10 runs (22 atoms, 108 k-points, spin-polarised): from 13 s (bands at 23 k-points) to 2.8 min (bands at 320 k-points) on 16 vCPUs, summing to 11 min.", "BoltzTraP2, band interpolation and Boltzmann transport, 2 runs (22 atoms, 6 bands): 3 s (112 irreducible k-points) and 4 s (315 irreducible k-points) on 4 vCPUs (Intel Xeon).", "Together these used 3.0 vCPU-hours."]}}